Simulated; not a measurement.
{"formula": "FeNi4Ir2", "space_group": "C2/m", "property": "plasma frequency and Fermi velocity", "method": {"name": "r²SCAN", "program": "The DFT code and BoltzTraP2 26.3.1", "known_error": "In our tests on 28 metals, its plasma frequencies missed the measured ones by 13% in the median and were mostly too high, most of all in the magnets Fe and FeSn, at 1.7 and 2.6 times the measured."}, "notes": ["BoltzTraP2 interpolated the bands from 14672 irreducible k-points. The sums over the Fermi surface are at 300 K, without spin–orbit coupling. The plasma frequency is Drude's, unscreened. All electrons are taken to have one mean free path λ, which isn't calculated. Correlations that make electrons heavier are left out.", "These are the figures of the magnetic order that is given, and can change much with that order.", "The remaining notes are on the crystal's structure and ground state.", "r²SCAN puts the magnetic metals Cr, Fe and Co too low in energy beside many of their compounds, so one that has been made can seem unstable, most of all where that element is among its competing phases.", "r²SCAN can give a metal moments that are too large, or that the real one lacks, and can choose the wrong order."], "values": {"plasma_frequency_eV": 4.12, "rms_fermi_velocity_1e5_m_per_s": 2.99, "resistivity_times_mean_free_path_1e-16_ohm_m2": 9.79, "lowest_plasma_frequency_eV": 3.58, "highest_plasma_frequency_eV": 4.73, "resistivity_times_mean_free_path_along_best_axis_1e-16_ohm_m2": 7.52, "resistivity_times_mean_free_path_along_worst_axis_1e-16_ohm_m2": 13.1, "spin_polarisation_of_current_percent": 6}, "structure": {"cell": {"a": 8.074, "b": 3.64, "c": 5.772, "beta": 98.37}, "sites": [["Fe", "2a", 0, 0, 0], ["Ni", "4i", 0.142, 0, 0.4322], ["Ni", "4i", 0.4309, 0, 0.2939], ["Ir", "4i", 0.2859, 0, 0.8455]], "relaxed_in": "r²SCAN", "starting_structure": "a calculated one from the Alexandria database"}, "ground_state": {"method": "r²SCAN", "program": "dft", "energy_above_hull_meV_per_atom": 61, "magnetic_order": "ferromagnetic"}, "notes_on_the_results": {"notes": ["The plasma frequency is 4.73 eV at 2° from the normal to the bc plane, 3.97 along b and 3.58 at 2° from c, with a root mean square of 4.12.", "The resistivity times λ is 7.52 × 10⁻¹⁶ Ω m² normal to the bc plane, 10.3 along b and 13.1 along c, with a harmonic mean of 9.79.", "The mean plasma frequency is 2.99 eV for the majority spin and 2.83 eV for the minority spin, which add in squares. In these sums the two spins have 0.27 and 0.61 states per eV and atom, with root-mean-square velocities of 3.93 and 2.46 × 10⁵ m/s. With one relaxation time, the current's spin polarisation is 6%, in favour of the majority spin."]}, "run_times": {"this_property": ["r²SCAN single point with band energies, 49 runs (7 atoms, 1,280 k-points, spin-polarised): from 16 s to 35 s (both of those: bands at 524 k-points) on 16 vCPUs, summing to 20 min.", "BoltzTraP2, band interpolation and Boltzmann transport, 3 runs (7 atoms, 15 bands): from 11 s (239 irreducible k-points) to 31 s (1,796 irreducible k-points) on 4 vCPUs (AMD EPYC), summing to 56 s.", "BoltzTraP2, band interpolation and Boltzmann transport, 2 runs (7 atoms, 15 bands): 74 s (5,330 irreducible k-points) and 11 min (14,672 irreducible k-points) on 32 vCPUs.", "Together these used 12 vCPU-hours."]}}